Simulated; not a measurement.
{"formula": "Cu3ScTe3", "space_group": "R-3", "property": "electric field gradients and quadrupole couplings", "method": {"name": "r²SCAN", "program": "dft", "known_error": "In our tests on 74 crystals, 83 quadrupole couplings of various elements lay typically 10% from the measured ones, and within 25% four times in five, though small ones can be far off."}, "notes": ["The gradients are for atoms at rest. Vzz is the tensor's principal value of largest size. A coupling is the size of eQVzz/h, for the isotope's tabulated quadrupole moment Q (Stone, IAEA, INDC(NDS)-0833, 2021).", "Spin–orbit coupling is left out, which can move the gradients at and beside Te. In our tests it moved some heavy elements' by next to nothing, and Bi's in Bi₂Se₃ by over half.", "The remaining notes are on the crystal's structure and ground state.", "r²SCAN puts Cu's and Ag's filled d levels too high, so such a compound's gap is typically 0.6 to 1.1 eV too narrow, and can close.", "With spin–orbit coupling a gap in r²SCAN is usually too narrow, so it needn't be nearer the real one than the gap without."], "caution": "Some of these results are doubtful; see the notes after them.", "values": {"sites": {"Sc": {"Vzz_1e21_V_per_m2": 0.61, "asymmetry": 0.0, "isotope": "45Sc", "quadrupole_coupling_size_MHz": 3.26, "highest_NQR_line_MHz": 0.698}, "Cu": {"Vzz_1e21_V_per_m2": -1.46, "asymmetry": 0.94, "Vzz_axis": "at 18° to its shortest bond (to Te)", "isotope": "63Cu", "quadrupole_coupling_size_MHz": 7.78, "highest_NQR_line_MHz": 4.43}, "Te": {"Vzz_1e21_V_per_m2": 7.54, "asymmetry": 0.1}}}, "structure": {"cell": {"a": 7.267, "c": 20.733}, "sites": [["Sc", "6c", 0, 0, 0.1587], ["Cu", "18f", 0.0251, 0.3668, 0.6296], ["Te", "18f", 0.0103, 0.329, 0.4213]], "relaxed_in": "r²SCAN", "starting_structure": "a guess, made by putting other elements into a known structure and scaling its cell"}, "ground_state": {"method": "r²SCAN", "program": "dft", "energy_above_hull_meV_per_atom": 48, "magnetic_order": "none"}, "notes_on_the_results": {"notes": ["By Löwdin's projections, Cu's d orbitals hold 9.84 electrons, and dxy + dx²−y² − (dxz + dyz)/2 − dz² is +0.02, with z along the axis of Vzz. These counts move charge from anions to cations, so they compare only between sites with like neighbours, and to about 0.03 electron. A positive imbalance makes Vzz more positive, but uneven p orbitals, which aren't counted, often outweigh it.", "Where the asymmetry is near 1, Vzz's sign and axis say little."]}, "run_times": {"this_property": ["r²SCAN single point with electric field gradients (14 atoms, 5×5×5 k-mesh): 18 s on 4 vCPUs (AMD EPYC).", "r²SCAN single point (14 atoms, 5×5×5 k-mesh): 25 s on 4 vCPUs (AMD EPYC).", "Together these used 2.9 vCPU-minutes."]}}